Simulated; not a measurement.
{"formula": "K2Mn(SO4)2·2H2O", "space_group": "P-1", "property": "the paramagnet's gap, local moment and mass enhancement, from its frontier d bands alone", "method": {"name": "DMFT on the frontier bands, starting from the crystal as relaxed in r²SCAN+U (U = 1.7 eV on Mn)", "program": "w2dynamics 1.1.5; Quantum ESPRESSO 7.5; our DFT code; TRIQS 4.0.2", "settings": {"bands": "r2scan", "kelvin": 600}, "run_in": "r²SCAN+DMFT on the frontier bands at 600 K", "by_quantity": ["band gap: r²SCAN+DMFT on the frontier bands at 600 K, paramagnetic"], "in_general": "Dynamical mean-field theory, by quantum Monte Carlo without magnetic order, on only the r²SCAN d bands at the Fermi level, which must stand apart. U and J come from the constrained RPA, raised by 15% (PBEsol's by 30%) where only some d orbitals count. Only density–density terms are kept. Correlations between atoms, spin–orbit coupling and other bands, which may narrow a gap, are left out. Quantum ESPRESSO gives the bands, our DFT code U and J, w2dynamics the impurity's solution, and TRIQS the lattice sums. Our own scripts choose the bands, run the loop, fit the self-energy, and derive gaps, masses and γ.", "caveats": ["Whether and by how much the calculated U and J are raised was chosen here to suit measured gaps and heat capacities, perhaps including this crystal's."]}, "caution": "Some of these results are doubtful; see the notes after them.", "structure": {"cell": {"a": 6.543, "b": 7.312, "c": 10.693, "alpha": 72.76, "beta": 74.07, "gamma": 69.93}, "sites": [["K", "2i", 0.2102, 0.249, 0.0994], ["K", "2i", 0.2635, 0.733, 0.43], ["Mn", "2i", 0.2465, 0.0321, 0.7496], ["H", "2i", 0.1616, 0.4315, 0.7173], ["H", "2i", 0.2638, 0.6563, 0.8612], ["H", "2i", 0.3694, 0.6769, 0.7082], ["H", "2i", 0.3659, 0.3355, 0.7923], ["S", "2i", 0.2559, 0.7748, 0.075], ["S", "2i", 0.2679, 0.2274, 0.4138], ["O", "2i", 0.0746, 0.3693, 0.36], ["O", "2i", 0.1113, 0.8752, 0.1846], ["O", "2i", 0.142, 0.6585, 0.0417], ["O", "2i", 0.1903, 0.1068, 0.5468], ["O", "2i", 0.235, 0.7271, 0.7721], ["O", "2i", 0.2931, 0.3187, 0.729], ["O", "2i", 0.3087, 0.9327, 0.9558], ["O", "2i", 0.3929, 0.087, 0.323], ["O", "2i", 0.4165, 0.3324, 0.4255], ["O", "2i", 0.4646, 0.6446, 0.1184]], "relaxed_in": "r²SCAN+U (U = 1.7 eV on Mn)", "starting_structure": "a measured one from the Crystallography Open Database"}, "values": {"paramagnet's_state_by_DMFT_on_the_frontier_bands_(insulator_semimetal_bad_metal_damped_metal_or_Fermi_liquid)": "insulator", "paramagnet's_gap_by_DMFT_on_the_frontier_bands_in_eV": 7.1, "gap_clear_of_the_other_bands_in_DMFT_on_the_frontier_bands": false, "mass_enhancement_by_DMFT_on_the_frontier_bands": null, "electronic_heat_capacity_coefficient_γ_by_DMFT_on_the_frontier_bands_per_formula_unit_in_mJ/(mol_K²)": null, "paramagnet's_lasting_local_moment_along_one_axis_by_DMFT_on_the_frontier_bands_in_μB": 5.0, "instantaneous_local_moment_along_one_axis_by_DMFT_on_the_frontier_bands_in_μB": 5.0}, "notes_on_the_results": {"notes": ["DMFT of the paramagnet at 600 K, by w2dynamics and TRIQS on Mn's d bands alone, which in Quantum ESPRESSO's r²SCAN (with PBEsol's pseudopotentials) without spin are 2.15 eV wide and hold 5 electrons in five orbitals on each Mn. The constrained RPA, by our DFT code, gives U = 6.8 and J = 0.58 eV. They aren't raised where all five orbitals count, so a like crystal in which fewer count is treated as more strongly correlated. Our DFT code gives the width as 2.41 eV, but the results rest on Quantum ESPRESSO's. Without spin, r²SCAN split the d orbitals of the high-spin salts Li₆MnCl₈, MnPS₃ and CoCl₂ about twice as far as PBEsol did. With five electrons that lowers the cost of moving one, and can give a false low spin.", "The paramagnet is an insulator, with a gap of 7.1 eV, where the bands have none. That counts these bands alone. In r²SCAN the nearest others lie 2.9 eV below the Fermi level and 3.2 eV above it, so some may fall within the gap and narrow it.", "The number of electrons on each Mn fluctuates by ±0.02. Electrons in each orbital, lowest level first: t₂g 1.00; t₂g 1.00; t₂g 1.00; eg 1.00; eg 1.00. The bands have 1.81, 1.72, 1.47, 0.00 and 0.00. Every orbital exchanges electrons with the neighbours too seldom to be sampled, and takes the free ion's self-energy (Hubbard-I).", "Its moment is 5.00 μB at any instant, as a root mean square along one axis, and 5.00 μB of that lasts rather than being screened. The states peak at roughly −5.5, −3.7, +3.6 and +5.4 eV from the middle of the gap."], "on_the_method": {"caveats": ["The paramagnet is an insulator, with a gap of 7.1 eV, where the bands have none. That counts these bands alone."]}}, "run_times": {"this_calculation": ["Quantum ESPRESSO, r²SCAN ground state and orbital-projected bands (38 atoms): 30 min on 16 vCPUs (AMD EPYC)."]}}